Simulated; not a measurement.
{"formula": "BeZnSi2As4", "space_group": "I-4", "property": "relaxed structure and formation energy", "method": {"name": "r²SCAN", "program": "dft", "known_error": "On compounds other than oxides and halides in our tests, it missed measured formation enthalpies by 0.06 eV per atom and volumes by 1.6% on average. Its competing phases and elements may have used any of our builds. Put on one zero, their energies agreed within 0.13 meV per atom in nine of ten, but about one magnetic run in fifty ended in another state."}, "notes": ["A learned potential took the relaxation's first steps, and DFT finished it. No distortion of lower symmetry was looked for, except any that an order of spins or orbitals brings, so the crystal may be unstable against one.", "The hull is built from a list of measured and predicted phases of these elements, in the same method. Most of those were relaxed by a learned potential and then loosely by DFT, which in a few left the potential's cell as it was.", "A label such as Si1 counts that element's sites, in the structure's order.", "The formation energy is relative to hcp Be, hcp Zn, diamond Si and black As (not its usual form).", "Our list of phases has no other structure of this formula, so none was compared.", "The gap in r²SCAN is typically 20 to 30% too narrow, by our tests."], "structure": {"cell": {"a": 5.464, "c": 10.814}, "sites": [["Be", "2a", 0, 0, 0], ["Zn", "2c", 0, 0.5, 0.25], ["Si", "2b", 0, 0, 0.5], ["Si", "2d", 0, 0.5, 0.75], ["As", "8g", 0.2374, 0.248, 0.8802]], "relaxed_in": "r²SCAN", "before_relaxation": {"source": "a calculated one from the Open Quantum Materials Database", "space_group": "I-4", "cell": {"a": 5.517, "c": 10.887}, "sites": [["Be", "2a", 0, 0, 0], ["Zn", "2c", 0, 0.5, 0.25], ["Si", "2b", 0, 0, 0.5], ["Si", "2d", 0, 0.5, 0.75], ["As", "8g", 0.2363, 0.2469, 0.8808]]}}, "values": {"formation_energy_eV_per_atom": -0.278, "energy_above_hull_meV_per_atom": 10, "cohesive_energy_eV_per_atom": 3.54, "band_gap_eV": 1.42, "gap_is_direct": false, "least_direct_gap_eV": 1.44, "density_g_per_cm3": 4.43, "volume_Å3_per_atom": 20.18, "magnetic_order": "none", "dimensions_of_bonding": 3, "is_polar": false, "nearest_neighbours_Å": {"Be–As": 2.28, "Si–As": 2.36, "Zn–As": 2.42}, "neighbours": {"Be": "4 As at 2.28 Å [BeAs₄ tetrahedron]", "Zn": "4 As at 2.42 Å [ZnAs₄ tetrahedron]", "Si1": "4 As at 2.37 Å [SiAs₄ tetrahedron, angles 107 to 114°]", "Si2": "4 As at 2.36 Å [SiAs₄ tetrahedron]", "As": "1 Be at 2.28 Å, 2 Si at 2.36 and 2.37 Å and 1 Zn at 2.42 Å"}, "shortest_distances_of_other_pairs_Å": {"Be–Zn": 3.84, "Be–Si": 3.84, "Zn–Si": 3.84, "Si–Si": 3.84}, "lowest_mixture_of_other_formulas": [{"formula": "BeSiAs2", "space_group": "I-42d", "share_of_atoms": 0.5, "formation_energy_eV_per_atom": -0.296, "structure_is_from": "the Materials Project"}, {"formula": "ZnSiAs2", "space_group": "I-42d", "share_of_atoms": 0.5, "formation_energy_eV_per_atom": -0.279, "structure_is_from": "the Materials Project"}], "energy_above_that_mixture_meV_per_atom": 10}, "notes_on_the_results": {"notes": ["Through its 4 As, Be shares corners with 4 Zn and 8 Si. Through its 4 As, Zn shares corners with 4 Be and 8 Si. Through its 4 As, each Si shares corners with 4 Be, 4 Zn and 4 Si (Si–As–Si 109°).", "No moments survive from a start with parallel spins.", "The band gap is indirect, from Γ to a point near k = (0.11, 0, 1). The least direct gap lies at Γ. Here k is in the reciprocal axes of the conventional cell."]}, "run_times": {"relaxation_and_ground_state": ["The learned potential PET-MAD, first guess at the structure, which DFT may not use (8 atoms): 11 s on 4 vCPUs (Intel Xeon).", "r²SCAN single point, 2 runs (8 atoms): 6 s (245 k-points) and 9 s (75 k-points, spin-polarised) on 4 vCPUs.", "r²SCAN relaxation (8 atoms, 75 k-points, 4 steps): 5 s on 4 vCPUs (AMD EPYC 9R45).", "r²SCAN single point with band energies, 3 runs (8 atoms, 75 k-points): from 8 s (bands at 38 k-points) to 11 s (bands at 81 k-points) on 4 vCPUs (Intel Xeon), summing to 29 s.", "Together these used 4.0 vCPU-minutes."]}}